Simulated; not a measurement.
{"formula": "ScTe", "space_group": "P6_3/mmc", "property": "lattice thermal conductivity", "of": {"temperature_K": 300}, "method": {"name": "the phonons' Boltzmann equation with three-phonon, four-phonon and isotope scattering but none by electrons, and wave-like tunnelling between branches, on forces from r²SCAN+rVV10", "program": "The DFT code, phono3py 4.13 and FourPhonon 1.3, with our own scripts for the force constants", "known_error": "In our test on six metals, against the lattice's part in published calculations that have the electrons' scattering, three came within 15% and three were about 2 to 4 times too high, and four carbides and nitrides that we checked for their high values were 4 to 9 times too high."}, "notes": ["The conductivity is a mean over directions, for the perfect lattice as it is at 0 K, whether or not that survives to this temperature.", "The force constants were fitted to the forces in 84 randomly displaced supercells, without the long-range forces of Born charges, which need a gap.", "The strongest bonds set the cubic forces' share, which says little of a loosely held atom.", "The carriers' medians are weighted by the heat that each mode carries, and that of the free path needn't be the product of the other two. These medians follow whichever modes still carry the heat, so more scattering can raise them.", "Branches are counted from the lowest at each wavevector.", "The phonons' mesh has 3,971 wavevectors, and a listed mode's share of the heat is that of all its equivalent wavevectors together. The modes nearest Γ also stand for the longer waves that the mesh misses, so their shares, and those of the lowest frequencies, depend on the mesh.", "Tunnelling between branches is in the conductivity, and is left out of the shares of the heat and of the medians. Tunnelling isn't calculated again for any figure in grains, with one isotope or without four-phonon scattering.", "The grains' walls are taken to scatter every phonon.", "The heat capacity and the diffusivity too are the vibrations' alone.", "The supercells' electrons are smeared by 0.2 eV, which weakens any anomaly that comes from the Fermi surface.", "Wavevectors q are in the reciprocal axes of the conventional cell.", "The values leave out spin–orbit coupling."], "caution": "Some of these results are doubtful; see the notes after them.", "values": {"conductivity_W_per_m_K": 11, "conductivity_by_axis_W_per_m_K": {"a": 8.3, "b": 8.3, "c": 16}, "isotopically_pure_conductivity_W_per_m_K": 11, "conductivity_in_100_nm_grains_W_per_m_K": 7.2, "lattice_thermal_diffusivity_mm2_per_s": 6.9, "isochoric_heat_capacity_MJ_per_m3_K": 1.56, "heat_carriers": {"median_free_path_nm": 41, "median_speed_km_per_s": 2.5, "median_lifetime_ps": 15, "percent_of_heat_capacity_that_carries_half_the_heat": 4.6}, "frequency_below_which_heat_is_carried_cm-1": {"50%": 64, "90%": 112}, "percent_of_heat_by_frequency_cm-1": {"0 to 20": 3, "20 to 40": 17, "40 to 60": 24, "60 to 80": 26, "80 to 100": 15, "100 to 120": 9, "120 to 140": 3, "over 140": 4}, "percent_of_heat_by_branch": {"1": 27, "2": 23, "3": 30, "4": 8, "5": 5, "6": 3, "7 to 12": 4}, "modes_that_carry_the_most_heat": [{"branch": 3, "at": "q = (1/19, 0, 0)", "equivalent_wavevectors": 6, "frequency_cm-1": 20, "speed_km_per_s": 4.1, "lifetime_ps": 210, "percent_of_heat": 3.8}, {"branch": 3, "at": "q = (0, 0, 1/11)", "equivalent_wavevectors": 2, "frequency_cm-1": 20, "speed_km_per_s": 4.5, "lifetime_ps": 250, "percent_of_heat": 1.8}, {"branch": 3, "at": "q = (1/19, 1/19, 0)", "equivalent_wavevectors": 6, "frequency_cm-1": 35, "speed_km_per_s": 3.9, "lifetime_ps": 92, "percent_of_heat": 1.1}, {"branch": 1, "at": "q = (1/19, 0, 1/11)", "equivalent_wavevectors": 12, "frequency_cm-1": 13, "speed_km_per_s": 1.9, "lifetime_ps": 150, "percent_of_heat": 1.0}, {"branch": 3, "at": "q = (1/19, 0, 1/11)", "equivalent_wavevectors": 12, "frequency_cm-1": 34, "speed_km_per_s": 5.0, "lifetime_ps": 21, "percent_of_heat": 1.0}, {"branch": 1, "at": "q = (1/19, 0, 0)", "equivalent_wavevectors": 6, "frequency_cm-1": 12, "speed_km_per_s": 2.3, "lifetime_ps": 160, "percent_of_heat": 0.9}, {"branch": 3, "at": "q = (2/19, 1/19, 1/11)", "equivalent_wavevectors": 24, "frequency_cm-1": 62, "speed_km_per_s": 4.5, "lifetime_ps": 17, "percent_of_heat": 0.9}, {"branch": 3, "at": "q = (2/19, 1/19, 0)", "equivalent_wavevectors": 12, "frequency_cm-1": 52, "speed_km_per_s": 3.7, "lifetime_ps": 44, "percent_of_heat": 0.8}], "heat_capacity_weighted_anharmonic_linewidth_percent_of_frequency": 1.0, "cubic_forces_at_classical_thermal_displacements_percent_of_harmonic": 19, "four_phonon_percent_of_heat_carrying_phonons_scattering": 9, "tunnelling_percent_of_conductivity": 1}, "structure": {"cell": {"a": 4.116, "c": 6.901}, "sites": [["Sc", "2a", 0, 0, 0], ["Te", "2c", "1/3", "2/3", 0.25]], "relaxed_in": "r²SCAN+rVV10", "starting_structure": "a calculated one from the Materials Project"}, "ground_state": {"method": "r²SCAN+rVV10", "program": "dft", "energy_above_hull_meV_per_atom": 0, "magnetic_order": "none"}, "notes_on_the_results": {"notes": ["Its phonons live so long that scattering by electrons, which is left out, may well dominate. So the conductivity may be several times too high, and fall too fast with temperature.", "In r²SCAN+rVV10 the crystal has no gap, or one of under 0.1 eV. Heat that electrons carry, which is most of a good metal's, is left out, and so is their scattering of phonons. In our test, InAs, InSb and black phosphorus, whose calculated gaps are under 0.1 eV, came within 13% of their measured conductivities. Cu, TiC and θ-TaN came within 15% of the lattice's part in published calculations that have that scattering, but W was 4 times as high. Al was about 2 to 3.5 times as high as published even without it.", "The conductivity would be 12% higher without four-phonon scattering, and unchanged in the relaxation-time approximation.", "Our own correction for the longest sound waves, which phono3py's mesh samples poorly, gives 4% of the conductivity.", "A separate calculation of its harmonic spectrum, by frozen waves, found no imaginary mode at its own wavevectors.", "The remaining notes are on the crystal's structure and ground state.", "Another structure of this formula, a measured one (COD 2018282) in space group P6_3/mmc too but with its atoms arranged differently, lies 17 meV per atom above the crystal."]}, "run_times": {"this_property": ["Drawing of randomly displaced supercells: 1 s on 4 vCPUs (AMD EPYC).", "r²SCAN+rVV10 single point, 84 runs: from 12 s (16 atoms, 36 k-points) to 2.2 min (32 atoms, 60 k-points) on 16 vCPUs, summing to 56 min.", "r²SCAN+rVV10 single point, 4 runs (16 atoms, 3×3×3 k-mesh): 39 to 42 s each on 4 vCPUs (AMD EPYC), summing to 2.7 min.", "phono3py and FourPhonon, phonon Boltzmann transport with three-phonon scattering and randomly sampled four-phonon processes, after a fit of force constants to given forces (4 atoms, 3,971 three-phonon q-points): 4.7 min on 16 vCPUs (Intel Xeon).", "Together these used 16 vCPU-hours."]}}